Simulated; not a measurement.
{"material": "amorphous Al₀.₇Ta₀.₃O₁.₅₄N₀.₁₇ on Si", "family": "amorphous insulators on silicon, germanium and other cubic channels", "design": {"channel": "Si", "host": "Al", "guest": "Ta", "share": 0.3, "nitrogen": 0.1}, "what": "band alignment of amorphous Al₀.₇Ta₀.₃O₁.₅₄N₀.₁₇ and Si(001), as the mean of 10 stacks", "method": "A stack is periodic, with two abrupt interfaces on Si(001), and has no native oxide, interlayer or hydrogen. No fixed charge is added. The insulator has just enough extra anions to take the electrons of the faces' cut bonds. The insulator was melted and quenched between the faces by the learned potential PET-MAD, with every mass set to 25 u, under restraints that keep the channel whole, its back bonds free of anions, the anions apart and the film unpolarised. Then r²SCAN relaxed it for up to about eight steps at one k-point, with the channel's inner planes held, and lined up the two sides by the potentials at their atoms. The insulator's edges are medians over 6 cells of the glass alone, which PET-MAD quenched and r²SCAN relaxed. They are from PBE0 with 1/ε∞ of exact exchange, in one snapshot of PET-MAD's zero-point and 300 K vibrations. The channel's edges are HSE06's at r²SCAN's lattice, with the valence edge raised as spin–orbit coupling raises r²SCAN's. The code is our DFT code, but for the channel's lattice and spin–orbit shift and the glass's ε∞, which are VASP's. VASP is version 6.6.1, in our patched build r9 for the channel, and our patched build r10 for the permittivity. Stacks and cells of the glass are tested by their structures, with limits of our own, and those that fail are left out of the means. A stack fails if no chain of bonds leads through its insulator, if it holds a molecule of N₂, or if it partly crystallised. A cell of the glass fails for either of the last two reasons, and also counts as partly crystallised if neighbouring cations' bond-order vectors q₆ overlap by over 0.5 on average. One with a bond between two anions is also run in r²SCAN on 2×2×2 k-points, and fails unless it has a gap of at least 0.5 eV there. Any that fail several tests are counted under only one. The method's own check against measurements was made without these tests. In 4 of the 6 cells of the glass that count, the conduction edge passes over a different number of empty levels in the snapshot than at rest, so its shift with the vibrations is partly a change of level. PET-MAD gives forces in two ways, as the gradient of its energy and by a quicker direct prediction, which needn't agree with it. The glass alone was quenched with the gradient. The stacks, and the glasses in the method's own check against measurements, were quenched with the direct forces. On average, the middles of the stacks' films are 98% as dense as the glass. The optical permittivity is from r²SCAN in VASP.", "check_against_measurements": {"summary": "This method failed its check, against internal photoemission from one group on 12 channels and photoemission from seven groups on silicon. Between channels, a change in the insulator's conduction edge over the channel's valence edge was 0.68 eV off (root mean square), where 0.5 was allowed and predicting no change gives 0.70. A change of insulator was 0.69 eV off for electrons, against 0.64, and 0.87 for holes, against 0.92. Without silica, both were about twice as far off as predicting no change. Against internal photoemission, the conduction edges of insulators other than silica lay 0.5 eV too low on silicon, on average, and 0.5 eV too high on germanium. Barriers for holes were 0.7 eV too high on average, and Al₂O₃'s and HfO₂'s on silicon 0.9 to 2.3 eV too high. Nine of the alloy channels weren't compared, SiGe among them. The channel's gap, which the barrier for electrons subtracts, is unchecked, as are the density, the permittivity and the bonds.", "properties": {}}, "caveats": ["The potential feels no long-range field, and it sets where the ions near the interface end up, and so the interface's dipole. Melting eight pairs again in r²SCAN moved their mean barriers by up to 0.7 eV, and the standard errors leave that out.", "A stack has a gap if r²SCAN gives it over 0.3 eV at its one k-point. The others are averaged in, and the mean is unsound if they are the majority.", "By our own rule, a cell is partly crystallised if its cations' strongest Bragg peak is over half a perfect crystal's. Glassy ones have 0.15 to 0.4 of it, and some lie between.", "The hybrid's gaps of these glasses can miss those of real films by about 2 eV either way. Silica's is 9.9 eV against a measured 8.9 (Afanas'ev and Stesmans, 2000)."], "why_null": "On silicon, melts by this potential put the conduction edges of Al₂O₃, AlN and ZrO₂ 0.9 to 1.7 eV below those from internal photoemission, so such melts' barriers are left null where the cations are mostly Al or mostly Zr.", "against_photoemission": "This very pair wasn't compared. In the check's Al₂O₃ on Si, the insulator's conduction edge over the channel's valence edge is 1.37 eV below the median of 4 series of measurements (whose values span 0.6 eV), and the barrier for holes is 1.87 eV above the median of 6 series of measurements (whose values span 1.0 eV). Nitrogen moves the valence edge, and this design may miss by another amount.", "percent_of_stacks_with_a_gap": 60.0, "channel_gap_ev": 1.117, "values": {"electron_barrier_ev": null, "hole_barrier_ev": null, "insulator_gap_ev": 6.172, "density_g_cm3": 4.768, "optical_permittivity": 3.264}, "standard_errors_of_sampling": {"electron_barrier_ev": null, "hole_barrier_ev": null, "insulator_gap_ev": 0.144, "density_g_cm3": 0.091, "optical_permittivity": 0.054}, "standard_deviation_between_stacks_ev": 0.289, "with_the_glass_edges_from": {"r2scan": {"electron_barrier_ev": null, "hole_barrier_ev": null}, "hse06": {"electron_barrier_ev": null, "hole_barrier_ev": null}, "dielectric_dependent_pbe0_at_rest": {"electron_barrier_ev": null, "hole_barrier_ev": null}}, "tests_of_the_structures": {"stacks": {"calculated": 10, "passed": 10}, "cells_of_the_glass": {"calculated": 6, "passed": 6}}, "definitions": "The barrier for holes is the channel's valence edge less the insulator's, and that for electrons is the insulator's conduction edge less the channel's. By our own rule, the glass's valence edge passes over one filled level for every 20 anions, which in oxides usually puts it 0.2 to 0.7 eV under the highest, and with nitrogen can put it further. Its conduction edge passes over up to as many empty levels that are spread over fewer than ten atoms.", "run_times": ["r²SCAN and HSE06 on the channel's crystal in our DFT code (8 atoms): 26 s on 16 vCPUs (Intel Xeon).", "melt and quench of the insulator on the channel with PET-MAD, 10 runs (231 atoms): 441 to 1,601 s each on 16 vCPUs (AMD EPYC, Intel Xeon).", "r²SCAN relaxation of the stack in our DFT code, 10 runs (231 atoms): 153 to 360 s each on 16 vCPUs (AMD EPYC, Intel Xeon).", "melt, quench and vibrations of the glass with PET-MAD, on its energy's gradient, 6 runs (117 atoms): 4,032 to 4,172 s each on 4 vCPUs (AMD EPYC).", "r²SCAN relaxation of the glass in our DFT code, 6 runs (117 atoms): 102 to 242 s each on 16 vCPUs (AMD EPYC, Intel Xeon).", "levels of the glass in our DFT code, once with HSE06 and twice with dielectric-dependent PBE0, 6 runs (117 atoms): 168 to 383 s each on 16 vCPUs (AMD EPYC, Intel Xeon)."]}